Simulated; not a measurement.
{"material": "Si₀.₀₉₃₇₅Ge₀.₉₀₆₂₅/MgS₀.₅Se₀.₅ on Ge(110)", "family": "junctions between semiconductors of different families", "design": {"substrate": "Ge", "face": "110", "first": "Si0.09375Ge0.90625", "second": "MgS0.5Se0.5"}, "junction": "Si₀.₀₉₃₇₅Ge₀.₉₀₆₂₅/MgS₀.₅Se₀.₅ on Ge(110)", "substrate": "Ge", "face": "110", "method": "VASP. Each layer is strained to the substrate's lattice and relaxed in r²SCAN+rVV10. Its band edges are HSE06's, plus the shift that spin–orbit coupling gives the valence edge in r²SCAN. A superlattice of the two, relaxed in r²SCAN, lines them up. An alloy's conduction edge is the centre of its lowest unfolded valley. Its valence edge comes from the centre of its cell's three top levels, split again by the standard three-band formula, with its parents' calculated splitting under this strain and the cell's own strength of spin–orbit coupling.", "check_against_measurements": {"summary": "Against 14 measured junctions between families, the barrier for holes missed by 0.38 eV on average and by up to 0.75. Ten have germanium or its tin alloy as one side, six of them from one laboratory, and all ten steps came out too large in size. Only two join a III–V to a II–VI, and both came out about 0.2 eV too small. The other two, with silicon and copper chloride, came out 0.6 eV too small, and silicon-rich layers were left out of these rules after that was seen. Ten were measured on (001), where the offset depends on the interface's make-up, and all were calculated on (110). Barriers for electrons missed by 0.34 on average, their changes were no better than predicting none, and the gaps weren't scored.", "properties": {"barrier for holes": {"bar": "missed, with values 0.38 eV off on average against a bar of 0.34, though its error in a change is 0.17 where predicting no change has 0.49", "least_change_taken_as_resolved": "0.65 eV"}}, "failed": {"barrier for electrons": "an error in a change of 0.34 eV, against a bar of 0.17 and 0.33 for predicting no change"}}, "limits": "The atoms are at rest and the interfaces abrupt. Each layer is taken as coherent and uniform, whether or not it could be grown so. This method's gaps are mostly too small, by up to about 0.3 eV in cubic III–V compounds, 0.5 in cubic II–VI ones and 0.9 in ZnO, so it can close a narrow gap that is really open. Real interfaces between families mix and dope each other, which is left out. Against the centre of the top levels in cells of 256 atoms, in r²SCAN without spin–orbit coupling, an alloy's valence edge was mostly within 0.04 eV, but up to 0.12 too low in alloys of very unlike anions, whose highest, partly localised level lay up to 0.18 above it. The small cell also mixes the valleys, so the conduction edge can lie 0.3 eV above the cell's lowest level, and is then uncertain by about 0.1.", "definition": "A barrier is the step in energy that a carrier meets in passing from the first layer into the second, as the mean of the superlattice's two interfaces. For electrons it is the second layer's conduction edge less the first's, and for holes the first layer's valence edge less the second's.", "barriers_eV": {"HSE06": {"electrons": 0.401, "holes": 2.671}, "HSE06 with spin–orbit coupling": {"electrons": 0.401, "holes": 2.692}}, "alignment_as_calculated": "of type I, with both carriers in the first layer, though its smaller barrier is near enough to zero for the method's error to change the type", "first_layer": {"material": "Si0.09375Ge0.90625", "cell": "one special quasirandom structure of 32 atoms", "unstrained_a_by_Vegards_law_A": 5.63, "mean_strain_in_plane_percent": 0.36, "strain_along_growth_axis_percent": -0.21, "mean_tensile_stress_in_plane_GPa": 0.7, "mean_bond_lengths_A": {"Ge–Ge": 2.449, "Si–Ge": 2.413, "Si–Si": 2.373}, "band_gap_eV": {"HSE06": 0.825, "HSE06 with spin–orbit coupling": 0.749}, "HSE06_valleys_above_conduction_edge_eV": {"L": [0.02, 0.0, 0.06, 0.07], "Δ": [0.18, 0.18, 0.19], "Γ": [0.26], "X": [0.32, 0.34, 0.31]}, "splitting_of_top_two_valence_bands_from_its_parents_under_this_strain_eV": 0.029, "small_cells_own_highest_level_above_the_valence_edge_eV": 0.006, "structure_before_relaxing": {"cell_A": [[7.99, 0.0, 0.0], [0.0, 11.3, 0.0], [0.0, 0.0, 7.945]], "symbols": ["Si", "Si", "Ge", "Ge", "Ge", "Ge", "Si", "Ge", "Ge", "Ge", "Ge", "Ge", "Ge", "Ge", "Ge", "Ge", "Ge", "Ge", "Ge", "Ge", "Ge", "Ge", "Ge", "Ge", "Ge", "Ge", "Ge", "Ge", "Ge", "Ge", "Ge", "Ge"], "positions_A": [[0.0, 0.0, 0.993], [0.0, 1.412, 2.979], [1.998, 2.825, 2.979], [1.998, 4.238, 0.993], [0.0, 0.0, 4.966], [0.0, 1.412, 6.952], [1.998, 2.825, 6.952], [1.998, 4.238, 4.966], [0.0, 5.65, 0.993], [0.0, 7.062, 2.979], [1.998, 8.475, 2.979], [1.998, 9.888, 0.993], [0.0, 5.65, 4.966], [0.0, 7.062, 6.952], [1.998, 8.475, 6.952], [1.998, 9.888, 4.966], [3.995, 0.0, 0.993], [3.995, 1.412, 2.979], [5.993, 2.825, 2.979], [5.993, 4.238, 0.993], [3.995, 0.0, 4.966], [3.995, 1.412, 6.952], [5.993, 2.825, 6.952], [5.993, 4.238, 4.966], [3.995, 5.65, 0.993], [3.995, 7.062, 2.979], [5.993, 8.475, 2.979], [5.993, 9.888, 0.993], [3.995, 5.65, 4.966], [3.995, 7.062, 6.952], [5.993, 8.475, 6.952], [5.993, 9.888, 4.966]]}, "structure_after_relaxing": {"cell_A": [[7.99, 0.0, 0.0], [0.0, 11.3, 0.0], [0.0, 0.0, 7.946]], "symbols": ["Si", "Si", "Ge", "Ge", "Ge", "Ge", "Si", "Ge", "Ge", "Ge", "Ge", "Ge", "Ge", "Ge", "Ge", "Ge", "Ge", "Ge", "Ge", "Ge", "Ge", "Ge", "Ge", "Ge", "Ge", "Ge", "Ge", "Ge", "Ge", "Ge", "Ge", "Ge"], "positions_A": [[0.004, 0.025, 1.015], [0.001, 1.393, 2.954], [1.967, 2.795, 2.975], [1.994, 4.211, 0.97], [0.004, 0.026, 4.944], [0.027, 1.415, 6.98], [1.993, 2.818, 6.956], [1.989, 4.205, 4.988], [0.005, 5.642, 0.989], [0.005, 7.058, 2.98], [1.993, 8.479, 2.976], [1.966, 9.918, 0.998], [0.005, 5.641, 4.97], [-0.0, 7.065, 6.952], [1.988, 8.486, 6.957], [1.992, 9.895, 4.962], [3.99, 0.004, 0.99], [3.995, 1.415, 2.979], [6.024, 2.794, 2.975], [5.997, 4.234, 0.996], [3.99, 0.004, 4.97], [3.968, 1.437, 6.953], [5.997, 2.817, 6.956], [6.002, 4.227, 4.962], [3.991, 5.636, 0.993], [3.991, 7.064, 2.975], [5.997, 8.479, 2.976], [6.023, 9.924, 0.994], [3.991, 5.635, 4.966], [3.995, 7.071, 6.957], [6.002, 8.486, 6.957], [5.997, 9.902, 4.967]]}}, "second_layer": {"material": "MgS0.5Se0.5", "cell": "one special quasirandom structure of 32 atoms", "unstrained_a_by_Vegards_law_A": 5.79, "mean_strain_in_plane_percent": -2.42, "strain_along_growth_axis_percent": 2.38, "mean_tensile_stress_in_plane_GPa": -2.0, "mean_bond_lengths_A": {"Mg–S": 2.439, "Mg–Se": 2.54}, "band_gap_eV": {"HSE06": 3.898, "HSE06 with spin–orbit coupling": 3.842}, "HSE06_valleys_above_conduction_edge_eV": {"Γ": [0.0], "X": [0.39, 0.39, 0.29], "Δ": [0.58, 0.58, 0.5], "L": [1.77, 1.77, 1.53, 1.53]}, "splitting_of_top_two_valence_bands_from_its_parents_under_this_strain_eV": 0.134, "small_cells_own_highest_level_above_the_valence_edge_eV": 0.04, "structure_before_relaxing": {"cell_A": [[7.99, 0.0, 0.0], [0.0, 11.3, 0.0], [0.0, 0.0, 8.309]], "symbols": ["Mg", "S", "Mg", "S", "Mg", "S", "Mg", "S", "Mg", "Se", "Mg", "S", "Mg", "S", "Mg", "Se", "Mg", "Se", "Mg", "S", "Mg", "S", "Mg", "Se", "Mg", "Se", "Mg", "Se", "Mg", "Se", "Mg", "Se"], "positions_A": [[0.0, 0.0, 1.039], [0.0, 1.412, 3.116], [1.998, 2.825, 3.116], [1.998, 4.238, 1.039], [0.0, 0.0, 5.193], [0.0, 1.412, 7.271], [1.998, 2.825, 7.271], [1.998, 4.238, 5.193], [0.0, 5.65, 1.039], [0.0, 7.062, 3.116], [1.998, 8.475, 3.116], [1.998, 9.888, 1.039], [0.0, 5.65, 5.193], [0.0, 7.062, 7.271], [1.998, 8.475, 7.271], [1.998, 9.888, 5.193], [3.995, 0.0, 1.039], [3.995, 1.412, 3.116], [5.993, 2.825, 3.116], [5.993, 4.238, 1.039], [3.995, 0.0, 5.193], [3.995, 1.412, 7.271], [5.993, 2.825, 7.271], [5.993, 4.238, 5.193], [3.995, 5.65, 1.039], [3.995, 7.062, 3.116], [5.993, 8.475, 3.116], [5.993, 9.888, 1.039], [3.995, 5.65, 5.193], [3.995, 7.062, 7.271], [5.993, 8.475, 7.271], [5.993, 9.888, 5.193]]}, "structure_after_relaxing": {"cell_A": [[7.99, 0.0, 0.0], [0.0, 11.3, 0.0], [0.0, 0.0, 8.383]], "symbols": ["Mg", "S", "Mg", "S", "Mg", "S", "Mg", "S", "Mg", "Se", "Mg", "S", "Mg", "S", "Mg", "Se", "Mg", "Se", "Mg", "S", "Mg", "S", "Mg", "Se", "Mg", "Se", "Mg", "Se", "Mg", "Se", "Mg", "Se"], "positions_A": [[0.069, 0.103, 1.046], [0.028, 1.43, 3.116], [1.929, 2.947, 3.133], [1.973, 4.173, 1.015], [0.002, 0.192, 5.241], [0.032, 1.42, 7.364], [1.997, 2.854, 7.333], [1.967, 4.165, 5.264], [0.001, 5.599, 0.977], [0.022, 6.978, 3.127], [1.997, 8.562, 3.085], [1.977, 9.896, 1.036], [0.059, 5.673, 5.32], [0.02, 7.006, 7.364], [1.933, 8.509, 7.409], [1.974, 9.899, 5.265], [3.928, 0.035, 0.981], [3.962, 1.431, 3.118], [6.054, 2.85, 3.066], [6.019, 4.171, 1.019], [3.987, 0.127, 5.309], [3.973, 1.433, 7.366], [6.003, 2.768, 7.408], [6.024, 4.145, 5.265], [3.996, 5.523, 1.036], [3.976, 6.979, 3.121], [5.994, 8.502, 3.142], [6.015, 9.904, 1.027], [3.938, 5.575, 5.239], [3.972, 6.994, 7.349], [6.052, 8.442, 7.332], [6.012, 9.914, 5.258]]}}, "superlattice_before_relaxing": {"cell_A": [[7.99, 0.0, 0.0], [0.0, 11.3, 0.0], [0.0, 0.0, 32.658]], "symbols": ["Si", "Si", "Ge", "Ge", "Ge", "Ge", "Si", "Ge", "Ge", "Ge", "Ge", "Ge", "Ge", "Ge", "Ge", "Ge", "Ge", "Ge", "Ge", "Ge", "Ge", "Ge", "Ge", "Ge", "Ge", "Ge", "Ge", "Ge", "Ge", "Ge", "Ge", "Ge", "Si", "Si", "Ge", "Ge", "Ge", "Ge", "Si", "Ge", "Ge", "Ge", "Ge", "Ge", "Ge", "Ge", "Ge", "Ge", "Ge", "Ge", "Ge", "Ge", "Ge", "Ge", "Ge", "Ge", "Ge", "Ge", "Ge", "Ge", "Ge", "Ge", "Ge", "Ge", "Mg", "S", "Mg", "S", "Mg", "S", "Mg", "S", "Mg", "Se", "Mg", "S", "Mg", "S", "Mg", "Se", "Mg", "Se", "Mg", "S", "Mg", "S", "Mg", "Se", "Mg", "Se", "Mg", "Se", "Mg", "Se", "Mg", "Se", "Mg", "S", "Mg", "S", "Mg", "S", "Mg", "S", "Mg", "Se", "Mg", "S", "Mg", "S", "Mg", "Se", "Mg", "Se", "Mg", "S", "Mg", "S", "Mg", "Se", "Mg", "Se", "Mg", "Se", "Mg", "Se", "Mg", "Se"], "positions_A": [[0.004, 0.025, 1.015], [0.001, 1.393, 2.954], [1.967, 2.795, 2.975], [1.994, 4.211, 0.97], [0.004, 0.026, 4.944], [0.027, 1.415, 6.98], [1.993, 2.818, 6.956], [1.989, 4.205, 4.988], [0.005, 5.642, 0.989], [0.005, 7.058, 2.98], [1.993, 8.479, 2.976], [1.966, 9.918, 0.998], [0.005, 5.641, 4.97], [7.99, 7.065, 6.952], [1.988, 8.486, 6.957], [1.992, 9.895, 4.962], [3.99, 0.004, 0.99], [3.995, 1.415, 2.979], [6.024, 2.794, 2.975], [5.997, 4.234, 0.996], [3.99, 0.004, 4.97], [3.968, 1.437, 6.953], [5.997, 2.817, 6.956], [6.002, 4.227, 4.962], [3.991, 5.636, 0.993], [3.991, 7.064, 2.975], [5.997, 8.479, 2.976], [6.023, 9.924, 0.994], [3.991, 5.635, 4.966], [3.995, 7.071, 6.957], [6.002, 8.486, 6.957], [5.997, 9.902, 4.967], [0.004, 0.025, 8.961], [0.001, 1.393, 10.9], [1.967, 2.795, 10.92], [1.994, 4.211, 8.916], [0.004, 0.026, 12.889], [0.027, 1.415, 14.925], [1.993, 2.818, 14.902], [1.989, 4.205, 12.934], [0.005, 5.642, 8.934], [0.005, 7.058, 10.925], [1.993, 8.479, 10.921], [1.966, 9.918, 8.944], [0.005, 5.641, 12.916], [7.99, 7.065, 14.898], [1.988, 8.486, 14.903], [1.992, 9.895, 12.908], [3.99, 0.004, 8.935], [3.995, 1.415, 10.925], [6.024, 2.794, 10.92], [5.997, 4.234, 8.942], [3.99, 0.004, 12.915], [3.968, 1.437, 14.899], [5.997, 2.817, 14.902], [6.002, 4.227, 12.907], [3.991, 5.636, 8.939], [3.991, 7.064, 10.921], [5.997, 8.479, 10.921], [6.023, 9.924, 8.939], [3.991, 5.635, 12.911], [3.995, 7.071, 14.902], [6.002, 8.486, 14.903], [5.997, 9.902, 12.912], [0.069, 0.103, 16.937], [0.028, 1.43, 19.007], [1.929, 2.947, 19.025], [1.973, 4.173, 16.906], [0.002, 0.192, 21.132], [0.032, 1.42, 23.255], [1.997, 2.854, 23.225], [1.967, 4.165, 21.155], [0.001, 5.599, 16.868], [0.022, 6.978, 19.019], [1.997, 8.562, 18.977], [1.977, 9.896, 16.928], [0.059, 5.673, 21.211], [0.02, 7.006, 23.255], [1.933, 8.509, 23.3], [1.974, 9.899, 21.156], [3.928, 0.035, 16.873], [3.962, 1.431, 19.009], [6.054, 2.85, 18.957], [6.019, 4.171, 16.911], [3.987, 0.127, 21.201], [3.973, 1.433, 23.257], [6.003, 2.768, 23.299], [6.024, 4.145, 21.156], [3.996, 5.523, 16.927], [3.976, 6.979, 19.013], [5.994, 8.502, 19.034], [6.015, 9.904, 16.918], [3.938, 5.575, 21.13], [3.972, 6.994, 23.24], [6.052, 8.442, 23.224], [6.012, 9.914, 21.149], [0.069, 0.103, 25.32], [0.028, 1.43, 27.39], [1.929, 2.947, 27.408], [1.973, 4.173, 25.29], [0.002, 0.192, 29.516], [0.032, 1.42, 31.638], [1.997, 2.854, 31.608], [1.967, 4.165, 29.538], [0.001, 5.599, 25.252], [0.022, 6.978, 27.402], [1.997, 8.562, 27.36], [1.977, 9.896, 25.311], [0.059, 5.673, 29.595], [0.02, 7.006, 31.638], [1.933, 8.509, 31.683], [1.974, 9.899, 29.539], [3.928, 0.035, 25.256], [3.962, 1.431, 27.392], [6.054, 2.85, 27.341], [6.019, 4.171, 25.294], [3.987, 0.127, 29.584], [3.973, 1.433, 31.641], [6.003, 2.768, 31.683], [6.024, 4.145, 29.539], [3.996, 5.523, 25.31], [3.976, 6.979, 27.396], [5.994, 8.502, 27.417], [6.015, 9.904, 25.301], [3.938, 5.575, 29.513], [3.972, 6.994, 31.623], [6.052, 8.442, 31.607], [6.012, 9.914, 29.533]]}, "superlattice_after_relaxing": {"cell_A": [[7.99, 0.0, 0.0], [0.0, 11.3, 0.0], [0.0, 0.0, 32.658]], "symbols": ["Si", "Si", "Ge", "Ge", "Ge", "Ge", "Si", "Ge", "Ge", "Ge", "Ge", "Ge", "Ge", "Ge", "Ge", "Ge", "Ge", "Ge", "Ge", "Ge", "Ge", "Ge", "Ge", "Ge", "Ge", "Ge", "Ge", "Ge", "Ge", "Ge", "Ge", "Ge", "Si", "Si", "Ge", "Ge", "Ge", "Ge", "Si", "Ge", "Ge", "Ge", "Ge", "Ge", "Ge", "Ge", "Ge", "Ge", "Ge", "Ge", "Ge", "Ge", "Ge", "Ge", "Ge", "Ge", "Ge", "Ge", "Ge", "Ge", "Ge", "Ge", "Ge", "Ge", "Mg", "S", "Mg", "S", "Mg", "S", "Mg", "S", "Mg", "Se", "Mg", "S", "Mg", "S", "Mg", "Se", "Mg", "Se", "Mg", "S", "Mg", "S", "Mg", "Se", "Mg", "Se", "Mg", "Se", "Mg", "Se", "Mg", "Se", "Mg", "S", "Mg", "S", "Mg", "S", "Mg", "S", "Mg", "Se", "Mg", "S", "Mg", "S", "Mg", "Se", "Mg", "Se", "Mg", "S", "Mg", "S", "Mg", "Se", "Mg", "Se", "Mg", "Se", "Mg", "Se", "Mg", "Se"], "positions_A": [[0.004, 0.164, 1.078], [0.0, 1.655, 2.93], [1.96, 3.051, 2.995], [1.992, 4.334, 0.919], [0.006, 0.268, 4.914], [0.03, 1.666, 6.953], [1.992, 3.07, 6.974], [1.993, 4.449, 5.007], [0.001, 5.732, 1.096], [0.001, 7.337, 2.955], [1.992, 8.754, 2.975], [1.932, 10.052, 0.908], [0.006, 5.885, 4.94], [7.992, 7.313, 6.93], [1.989, 8.737, 6.976], [1.994, 10.141, 4.977], [3.993, 0.074, 1.079], [3.997, 1.681, 2.94], [6.032, 3.056, 2.992], [5.998, 4.336, 0.918], [3.99, 0.253, 4.939], [3.966, 1.691, 6.93], [5.999, 3.068, 6.976], [5.999, 4.475, 4.981], [3.994, 5.705, 1.152], [3.995, 7.347, 2.964], [6.0, 8.761, 2.981], [6.061, 10.052, 0.906], [3.99, 5.887, 4.948], [3.995, 7.321, 6.944], [6.002, 8.736, 6.971], [5.997, 10.152, 4.984], [0.005, 0.283, 8.938], [0.002, 1.638, 10.877], [1.966, 3.036, 10.951], [1.993, 4.455, 8.94], [0.007, 0.293, 12.868], [0.056, 1.554, 14.964], [1.994, 2.953, 14.834], [1.992, 4.472, 12.959], [0.006, 5.891, 8.917], [0.002, 7.307, 10.906], [1.994, 8.726, 10.947], [1.964, 10.173, 8.965], [0.011, 5.907, 12.901], [7.99, 7.168, 14.984], [1.992, 8.564, 14.799], [1.994, 10.165, 12.935], [3.991, 0.256, 8.915], [3.996, 1.659, 10.908], [6.026, 3.038, 10.953], [5.998, 4.481, 8.968], [3.989, 0.276, 12.912], [3.94, 1.565, 14.983], [5.995, 2.895, 14.801], [5.999, 4.502, 12.937], [3.99, 5.882, 8.923], [3.993, 7.315, 10.897], [5.997, 8.733, 10.934], [6.027, 10.18, 8.949], [3.984, 5.903, 12.886], [3.995, 7.168, 14.975], [5.998, 8.548, 14.755], [5.997, 10.177, 12.925], [0.082, -0.059, 17.005], [0.027, 1.221, 19.089], [1.936, 2.699, 19.022], [1.987, 4.008, 16.858], [0.007, -0.055, 21.173], [0.025, 1.184, 23.279], [1.992, 2.609, 23.224], [1.973, 3.92, 21.154], [-0.011, 5.461, 16.917], [0.029, 6.734, 19.114], [1.996, 8.305, 18.967], [1.984, 9.695, 16.935], [0.065, 5.409, 21.271], [0.021, 6.769, 23.281], [1.93, 8.267, 23.275], [1.971, 9.654, 21.137], [3.915, -0.115, 16.948], [3.966, 1.213, 19.11], [6.05, 2.617, 18.958], [6.003, 4.022, 16.926], [3.987, -0.137, 21.255], [3.971, 1.198, 23.281], [5.998, 2.535, 23.291], [6.019, 3.915, 21.156], [4.006, 5.441, 16.9], [3.967, 6.736, 19.082], [5.994, 8.228, 19.044], [6.007, 9.736, 16.966], [3.933, 5.337, 21.185], [3.971, 6.766, 23.271], [6.056, 8.198, 23.21], [6.017, 9.669, 21.138], [0.067, -0.136, 25.339], [0.025, 1.191, 27.401], [1.93, 2.687, 27.366], [1.972, 3.941, 25.274], [0.002, -0.055, 29.521], [0.012, 1.221, 31.705], [2.005, 2.689, 31.577], [1.97, 3.925, 29.468], [0.001, 5.365, 25.269], [0.023, 6.737, 27.415], [1.992, 8.317, 27.286], [1.974, 9.666, 25.267], [0.061, 5.414, 29.602], [0.009, 6.842, 31.614], [1.914, 8.372, 31.597], [1.969, 9.683, 29.421], [3.93, -0.207, 25.265], [3.968, 1.191, 27.39], [6.056, 2.604, 27.291], [6.016, 3.945, 25.272], [3.99, -0.134, 29.57], [3.977, 1.233, 31.621], [5.98, 2.629, 31.644], [6.022, 3.914, 29.458], [3.992, 5.29, 25.333], [3.972, 6.746, 27.415], [5.998, 8.251, 27.375], [6.017, 9.666, 25.277], [3.936, 5.337, 29.534], [3.987, 6.881, 31.595], [6.077, 8.353, 31.608], [6.018, 9.692, 29.452]]}, "run_times": ["r²SCAN+rVV10 relaxation of a strained layer in VASP, 2 runs (32 atoms): 2,085 to 4,300 s each on 16 vCPUs (AMD EPYC).", "r²SCAN and HSE06 levels of a strained layer in VASP, 2 runs (32 atoms): 1,446 to 5,006 s each on 16 vCPUs (AMD EPYC).", "r²SCAN levels of a strained layer, without and with spin–orbit coupling, in VASP, 2 runs (32 atoms): 687 to 1,039 s each on 16 vCPUs (AMD EPYC).", "r²SCAN relaxation of the superlattice in VASP (128 atoms): 2,571 s on 60 vCPUs (AMD EPYC)."]}